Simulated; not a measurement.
{"series": "Ions by the loss of Cl from TaCl3X (X doubly bound), in the gas", "what_changes": "the ligand X", "about": "These values are gathered from the members' own records, and the series may have further members that aren't given here. A pair of members is compared in the methods that have both. The methods disagree on it if two put it in opposite orders, each by more than any stated margin, and it's otherwise too close to tell if one is within that margin. Signs are counted likewise. A percentage is null where the mean size is within the margin. Agreement between methods doesn't show that they're right.", "quantities": [{"quantity": "the threshold at 0 K of dissociative attachment, with the electron on what is lost, in eV", "methods_and_checks": ["A threshold is the least energy that an electron has to bring for the parts at rest, with no barrier or resonance calculated, and a negative one means that the step gives out energy. Single points in PySCF, in a triple-zeta basis with diffuse functions (quadruple zeta for CCSD(T)), on ωB97X-D3(BJ) structures, with a shared spin–orbit shift and, unless the value is vertical, zero-point energy. A member may never have been made. Each ion has the lowest form that any start reached. Other isomers weren't searched for, and may lie lower. Thresholds of attachment aren't checked against measurements."], "members": [{"member": "e⁻ + TaOCl3 → TaOCl2 + Cl⁻ (X = O)", "ωB97M-V": 1.25, "PBE0-D3(BJ)": 1.33, "r²SCAN-D4": 1.36, "B2GP-PLYP-D3(BJ)": 1.42, "CCSD(T)": 1.3}, {"member": "e⁻ + Ta(NEt)Cl3 → Ta(NEt)Cl2 + Cl⁻ (X = NEt, ethylimido)", "ωB97M-V": 1.29, "PBE0-D3(BJ)": 1.37, "r²SCAN-D4": 1.38, "B2GP-PLYP-D3(BJ)": 1.48, "CCSD(T)": 1.35}, {"member": "e⁻ + Ta(NtBu)Cl3 → Ta(NtBu)Cl2 + Cl⁻ (X = NtBu, tert-butylimido)", "ωB97M-V": 1.3, "PBE0-D3(BJ)": 1.38, "r²SCAN-D4": 1.4, "B2GP-PLYP-D3(BJ)": 1.5}], "agreement": {"margin": 0.05, "all methods": {"on_each_member's_sign": {"agree": 3, "disagree": 0}, "on_each_pair's_order": {"agree": 0, "disagree": 0, "too_close_to_tell": 3}}, "PBE0-D3(BJ) against ωB97M-V": {"on_each_member's_sign": {"agree": 3, "disagree": 0}, "on_each_pair's_order": {"agree": 0, "disagree": 0, "too_close_to_tell": 3}, "mean_difference": 0.08, "mean_absolute_difference_as_percent_of_the_mean_size": 6.2, "mean_absolute_difference_in_changes_between_members_as_percent_of_their_mean_size": null}, "r²SCAN-D4 against ωB97M-V": {"on_each_member's_sign": {"agree": 3, "disagree": 0}, "on_each_pair's_order": {"agree": 0, "disagree": 0, "too_close_to_tell": 3}, "mean_difference": 0.1, "mean_absolute_difference_as_percent_of_the_mean_size": 7.8, "mean_absolute_difference_in_changes_between_members_as_percent_of_their_mean_size": null}, "B2GP-PLYP-D3(BJ) against ωB97M-V": {"on_each_member's_sign": {"agree": 3, "disagree": 0}, "on_each_pair's_order": {"agree": 0, "disagree": 0, "too_close_to_tell": 3}, "mean_difference": 0.187, "mean_absolute_difference_as_percent_of_the_mean_size": 14.6, "mean_absolute_difference_in_changes_between_members_as_percent_of_their_mean_size": null}, "CCSD(T) against ωB97M-V": {"on_each_member's_sign": {"agree": 2, "disagree": 0}, "on_each_pair's_order": {"agree": 0, "disagree": 0, "too_close_to_tell": 1}, "mean_difference": 0.055, "mean_absolute_difference_as_percent_of_the_mean_size": 4.3, "mean_absolute_difference_in_changes_between_members_as_percent_of_their_mean_size": null}}}, {"quantity": "the threshold at 0 K of dissociative ionisation, in eV", "methods_and_checks": ["A threshold is the least energy that an electron has to bring for the parts at rest, with no barrier or resonance calculated, and a negative one means that the step gives out energy. Single points in PySCF, in a triple-zeta basis with diffuse functions (quadruple zeta for CCSD(T)), on ωB97X-D3(BJ) structures, with a shared spin–orbit shift and, unless the value is vertical, zero-point energy. A member may never have been made. Each ion has the lowest form that any start reached. Other isomers weren't searched for, and may lie lower. The check that follows covers only the members that are marked as within it. On 16 measured thresholds of dissociative ionisation (of halomethanes, three hydrides and three carbonyls), ωB97M-V is off by a mean of 0.25 eV (2.1%), which passes the limit of 3% that was set beforehand, as do its trends."], "members": [{"member": "e⁻ + TaOCl3 → TaOCl2⁺ + Cl + 2 e⁻ (X = O)", "ωB97M-V": 13.56, "PBE0-D3(BJ)": 13.5, "r²SCAN-D4": 13.57, "B2GP-PLYP-D3(BJ)": 13.51, "CCSD(T)": 13.51}, {"member": "e⁻ + Ta(NEt)Cl3 → Ta(NEt)Cl2⁺ + Cl + 2 e⁻ (X = NEt, ethylimido)", "ωB97M-V": 12.68, "PBE0-D3(BJ)": 12.6, "r²SCAN-D4": 12.67, "B2GP-PLYP-D3(BJ)": 12.62, "CCSD(T)": 12.64}], "agreement": {"margin": 0.05, "all methods": {"on_each_member's_sign": {"agree": 2, "disagree": 0}, "on_each_pair's_order": {"agree": 1, "disagree": 0}}, "PBE0-D3(BJ) against ωB97M-V": {"on_each_member's_sign": {"agree": 2, "disagree": 0}, "on_each_pair's_order": {"agree": 1, "disagree": 0}, "mean_difference": -0.07, "mean_absolute_difference_as_percent_of_the_mean_size": 0.5, "mean_absolute_difference_in_changes_between_members_as_percent_of_their_mean_size": 2.3}, "r²SCAN-D4 against ωB97M-V": {"on_each_member's_sign": {"agree": 2, "disagree": 0}, "on_each_pair's_order": {"agree": 1, "disagree": 0}, "mean_difference": 0.0, "mean_absolute_difference_as_percent_of_the_mean_size": 0.1, "mean_absolute_difference_in_changes_between_members_as_percent_of_their_mean_size": 2.3}, "B2GP-PLYP-D3(BJ) against ωB97M-V": {"on_each_member's_sign": {"agree": 2, "disagree": 0}, "on_each_pair's_order": {"agree": 1, "disagree": 0}, "mean_difference": -0.055, "mean_absolute_difference_as_percent_of_the_mean_size": 0.4, "mean_absolute_difference_in_changes_between_members_as_percent_of_their_mean_size": 1.1}, "CCSD(T) against ωB97M-V": {"on_each_member's_sign": {"agree": 2, "disagree": 0}, "on_each_pair's_order": {"agree": 1, "disagree": 0}, "mean_difference": -0.045, "mean_absolute_difference_as_percent_of_the_mean_size": 0.3, "mean_absolute_difference_in_changes_between_members_as_percent_of_their_mean_size": 1.1}}}, {"quantity": "the threshold at 0 K of dissociative attachment, with the electron on what remains, in eV", "methods_and_checks": ["A threshold is the least energy that an electron has to bring for the parts at rest, with no barrier or resonance calculated, and a negative one means that the step gives out energy. Single points in PySCF, in a triple-zeta basis with diffuse functions (quadruple zeta for CCSD(T)), on ωB97X-D3(BJ) structures, with a shared spin–orbit shift and, unless the value is vertical, zero-point energy. A member may never have been made. Each ion has the lowest form that any start reached. Other isomers weren't searched for, and may lie lower. Thresholds of attachment aren't checked against measurements."], "members": [{"member": "e⁻ + TaOCl3 → TaOCl2⁻ + Cl (X = O)", "ωB97M-V": 2.88, "PBE0-D3(BJ)": 3.07, "r²SCAN-D4": 3.23, "B2GP-PLYP-D3(BJ)": 3.03, "CCSD(T)": 2.82}, {"member": "e⁻ + Ta(NEt)Cl3 → Ta(NEt)Cl2⁻ + Cl (X = NEt, ethylimido)", "ωB97M-V": 3.4, "PBE0-D3(BJ)": 3.58, "r²SCAN-D4": 3.7, "B2GP-PLYP-D3(BJ)": 3.55, "CCSD(T)": 3.32}], "agreement": {"margin": 0.05, "all methods": {"on_each_member's_sign": {"agree": 2, "disagree": 0}, "on_each_pair's_order": {"agree": 1, "disagree": 0}}, "PBE0-D3(BJ) against ωB97M-V": {"on_each_member's_sign": {"agree": 2, "disagree": 0}, "on_each_pair's_order": {"agree": 1, "disagree": 0}, "mean_difference": 0.185, "mean_absolute_difference_as_percent_of_the_mean_size": 5.9, "mean_absolute_difference_in_changes_between_members_as_percent_of_their_mean_size": 1.9}, "r²SCAN-D4 against ωB97M-V": {"on_each_member's_sign": {"agree": 2, "disagree": 0}, "on_each_pair's_order": {"agree": 1, "disagree": 0}, "mean_difference": 0.325, "mean_absolute_difference_as_percent_of_the_mean_size": 10.4, "mean_absolute_difference_in_changes_between_members_as_percent_of_their_mean_size": 9.6}, "B2GP-PLYP-D3(BJ) against ωB97M-V": {"on_each_member's_sign": {"agree": 2, "disagree": 0}, "on_each_pair's_order": {"agree": 1, "disagree": 0}, "mean_difference": 0.15, "mean_absolute_difference_as_percent_of_the_mean_size": 4.8, "mean_absolute_difference_in_changes_between_members_as_percent_of_their_mean_size": 0.0}, "CCSD(T) against ωB97M-V": {"on_each_member's_sign": {"agree": 2, "disagree": 0}, "on_each_pair's_order": {"agree": 1, "disagree": 0}, "mean_difference": -0.07, "mean_absolute_difference_as_percent_of_the_mean_size": 2.2, "mean_absolute_difference_in_changes_between_members_as_percent_of_their_mean_size": 3.8}}}]}